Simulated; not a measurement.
{"formula": "SrFe2O4", "space_group": "P2_1/c", "property": "band gap", "method": {"name": "HSE06, without phonons or spin–orbit coupling", "program": "dft", "known_error": "In our tests on 44 magnetic insulators of 3d metals, HSE06 missed the measured gap, mostly an edge of absorption, by 0.7 eV on average, and was usually too wide."}, "notes": ["HSE06's band edges were sought on its k-mesh, at points where the ground state's bands lie at or near their edges, and where its own levels pointed to a narrower gap. So a place that symmetry doesn't fix is usually taken from those bands, and is only rough.", "Excitations within a partly filled d shell can absorb light far below this gap.", "Coordinates of k are in the reciprocal axes of the conventional cell.", "The remaining notes are on the crystal's structure and ground state.", "r²SCAN+U can choose the wrong magnetic order, or give one to a crystal that really has none."], "structure": {"cell": {"a": 8.098, "b": 10.903, "c": 12.066, "beta": 130.72}, "sites": [["Sr", "4e", 0.2087, 0.1546, 0.2055], ["Sr", "4e", 0.228, 0.6075, 0.2341], ["Fe", "4e", 0.1631, 0.1129, 0.9068], ["Fe", "4e", 0.2529, 0.6143, 0.931], ["Fe", "4e", 0.3432, 0.1385, 0.5671], ["Fe", "4e", 0.3923, 0.6356, 0.5923], ["O", "4e", 0.0783, 0.5296, 0.7527], ["O", "4e", 0.0957, 0.2404, 0.4512], ["O", "4e", 0.1767, 0.7165, 0.4121], ["O", "4e", 0.2482, 0.5199, 0.0585], ["O", "4e", 0.304, 0.0248, 0.0809], ["O", "4e", 0.332, 0.1153, 0.8519], ["O", "4e", 0.4568, 0.1345, 0.4763], ["O", "4e", 0.4675, 0.7232, 0.7531]], "relaxed_in": "r²SCAN+U (U = 2.5 eV on Fe)", "starting_structure": "a measured one from the Crystallography Open Database"}, "values": {"band_gap_eV": 4.51, "gap_type": "indirect, but nearly direct", "valence_top_at": "zone-boundary point k = (0.5, 0, −0.5)", "conduction_bottom_at": "near k = (0.22, 0.22, 0.11)", "least_direct_gap_eV": 4.53, "least_direct_gap_at": "zone-boundary point k = (0.5, 0, −0.5)", "sizes_of_the_largest_moments_within_atomic_spheres_μB": {"Fe": 3.73}}, "ground_state": {"method": "r²SCAN+U", "program": "dft", "energy_above_hull_meV_per_atom": 2, "band_gap_eV": 3.43, "magnetic_order": "antiferromagnetic"}, "run_times": {"this_property": ["HSE06 single point with band energies (56 atoms, 8 k-points, bands at 6 k-points, spin-polarised): 2.1 min on 32 vCPUs (AMD EPYC)."]}}